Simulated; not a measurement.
{"step": "Al(CH3O)* → Al* + CH3O*", "face": "Al₃Ta(110)", "about": "Part of a network of reactions for the thermal atomic layer deposition of Al3Ta on itself. The slab was cut from the crystal at rev-vdW-DF2's lattice (a = 3.846, c = 8.550 Å), and is 8.1 Å thick, with its lowest 57% of atoms held and Al outermost. In rev-vdW-DF2 it had the lowest surface energy of 23 endings of 9 low-index faces that aren't polar, each in its smallest cell, at chemical potentials midway between those of the film's equilibria with its two neighbouring solids. In rev-vdW-DF2's tests of this slab with Cl, CO and an adatom, a finer k-mesh than the energies' moved an energy of adsorption by up to 0.01 eV (0.7%), a wider cell (where the site was the same) by 0.01 eV (0.6%), and more held layers by 0.04 eV (2.3%), where the percentages are of those energies' mean size.", "method": "Plane-wave PAW DFT in our DFT code. rev-vdW-DF2 made the structures and vibrations, from starts that learned potentials proposed, and r²SCAN+rVV10, optB88-vdW and RPBE are single points on those structures. optB88-vdW is close kin to rev-vdW-DF2, so their agreement shows little, and RPBE has no dispersion, so it binds large fragments too weakly. A star marks what is adsorbed. Each fragment is alone in its cell on a clean face, where a film that grows is crowded and rough. Energies are electronic, with no zero-point energy unless they say so. The slab is Al66Ta18, with its lowest 48 atoms held, in a cell of 1.40 nm² by 25 Å, with a dipole correction. Its k-mesh is 2×2 shifted for structures and 3×3 for energies, which are extrapolated from a Gaussian smearing of 0.2 eV. Each energy had a search for lower electronic states. rev-vdW-DF2's also tested for a magnet, and the other methods have spin only where it found one. Wavenumbers are with the slab held still, so by the reduced mass the stretch of a bond to one of its atoms is too low, by up to about half where that atom is much the lighter. Reactants and products are each at their lowest found, and apart, from runs that aren't among those timed here. Atoms count as bonded within 1.22 times the sum of their covalent radii plus 0.1 Å, and hollows of different stacking aren't told apart.", "search": "The learned potential PET-MAD began 18 scans and 40 guesses with the bonds half made, and refined the lowest, which it also tried at 24 other places. Another learned potential climbed from 32 copies of the lowest tops. A second search began from a low pose of Al(CH3O)* that DFT had relaxed. DFT tried 3 of the lowest paths, and a lower one may exist. Moves between sites and conformers are taken to be faster than the step. One calculator jumped between all these structures, which is the likely cause of any warning on its trajectory's energy.", "known_errors": ["Against 15 barriers of small molecules on Ru, Rh, Ir and NiAl, derived from measurements (three are those of functionals that match molecular beams, one of them RPBE), the mean absolute error was 0.41 eV (46% of the mean size) in rev-vdW-DF2, 0.50 (55%) in r²SCAN+rVV10, 0.35 (39%) in optB88-vdW and 0.16 (18%) in RPBE. On average rev-vdW-DF2 put the 7 from the gas 0.56 eV (77%) too low, the 5 splittings on the surface 0.29 eV (31%) too low and the 3 recombinations 0.28 eV (22%) too high. In rev-vdW-DF2, 29 differences between them of over 0.2 eV (0.87 on average) were 58% off, and 86% had the right sign. So rev-vdW-DF2 missed our pass mark (0.2 eV and 25%, with differences under 50% off and 85% right in sign). RPBE met it. Trends between faces are barely tested. No measured case had a halogen, a precursor or a large ligand, or was on Mo or a silicide.", "In all 26 whole reactions that were checked against tabulated enthalpies (of metal halides, carbonyls and RuO₄), all four methods put the way from the gaseous precursor to the film too far uphill, by a mean 1.6 to 1.9 eV a molecule (47% to 57% of the mean size). Their spread doesn't show this error, and how it's shared among the steps is unknown.", "A random 162 steps were searched again on PET-MAD alone, about three times as hard and from another seed. In rev-vdW-DF2 its top was over 0.1 eV lower (about 14% of a typical barrier) in 24, and that much higher in 11. Only 10 of the lower ones were converged saddles that lead to the products, and those were at most 0.5 eV lower.", "As a test of the program alone, VASP made r²SCAN+rVV10 single points on the same structures for 1099 steps of smaller fragments without spin. Its barriers differed from our DFT code's by a mean 0.004 eV (0.6% of their mean size), and by at most 0.03."], "outcome": "The top is a saddle that was converged on DFT's forces, with a negative curvature along its mode. DFT relaxations from its two sides gave the structures before and after it. Those could stop at 0.05 eV/Å, so either may be a shelf and no true minimum.", "top_above_the_reactants_eV": {"rev-vdW-DF2": 0.27, "r²SCAN+rVV10": 0.4, "optB88-vdW": 0.26, "RPBE": 0.17, "range": "0.23 eV, 84% of their mean size (0.14 eV without RPBE)"}, "reaction_energy_eV": {"rev-vdW-DF2": -0.31, "r²SCAN+rVV10": -0.3, "optB88-vdW": -0.31, "RPBE": -0.36, "range": "0.06 eV, 19% of their mean size (0.01 eV without RPBE)", "signs": "agree"}, "rates": {"about": "By transition-state theory, at kT/h over the highest in free energy of the top and the two sides, with no tunnelling, diffusion or count of equivalent paths. Where two fragments meet, a constant is per site, and is to be multiplied by both coverages. The adsorbate's atoms vibrate harmonically on a rigid slab, with imaginary modes and those under 50 cm⁻¹ raised to that, which understates the entropy of what is loosely bound.", "°C": [200, 300, 400], "forward": {"rev-vdW-DF2_zero_point_change_to_the_top_eV": -0.04, "rev-vdW-DF2_prefactor_over_the_top_at_300_°C_per_s": "9.7e+12", "log10_rate_constant_per_s": {"rev-vdW-DF2": [10.5, 11.0, 11.3], "r²SCAN+rVV10": [9.1, 9.8, 10.3], "optB88-vdW": [10.6, 11.0, 11.4], "RPBE": [11.6, 11.8, 12.0], "range": [2.5, 2.0, 1.7], "range_without_RPBE": [1.5, 1.2, 1.1]}}, "backward": {"rev-vdW-DF2_zero_point_change_to_the_top_eV": -0.02, "rev-vdW-DF2_prefactor_over_the_top_at_300_°C_per_s": "5.4e+12", "log10_rate_constant_per_s": {"rev-vdW-DF2": [6.8, 7.8, 8.6], "r²SCAN+rVV10": [5.5, 6.7, 7.7], "optB88-vdW": [6.9, 7.9, 8.7], "RPBE": [7.3, 8.3, 9.0], "range": [1.8, 1.6, 1.3], "range_without_RPBE": [1.4, 1.2, 1.0]}}}, "in_rev-vdW-DF2": {"apart": {"Al(CH3O)*": "Al to 4 Al and 1 Ta; O to 1 Al", "Al*": "Al to 5 Al", "CH3O*": "O to 2 Al"}, "along_the_path": {"before": {"eV_against_the_top_on_the_structures_mesh": -0.18, "parting_Al1–O6_Å": 1.93, "bonded": "Al to 5 Al; O to 1 Al"}, "top": {"eV_against_the_top_on_the_structures_mesh": 0.0, "parting_Al1–O6_Å": 2.63, "bonded": "Al to 5 Al; O to 1 Al"}, "after": {"eV_against_the_top_on_the_structures_mesh": -0.65, "parting_Al1–O6_Å": 3.74, "bonded": "Al to 5 Al; O to 2 Al"}}, "at_the_top": {"bonds_to_the_slab_Å": {"Al1–Al(s)": [2.72, 2.82, 2.85, 2.9, 2.98], "O6–Al(s)": [1.8]}, "own_bonds_Å": {"C2–H3": 1.11, "C2–H4": 1.1, "C2–H5": 1.1, "C2–O6": 1.42}, "bader_charge_e": -0.67, "bader_charges_e": {"Al1": 0.2, "C2": 0.5, "H3": -0.01, "H4": -0.01, "H5": 0.01, "O6": -1.36}, "work_function_eV": {"clean": 4.01, "with_it": 4.08}, "largest_move_of_a_slab_atom_Å": 0.19, "wavenumbers_cm-1": "112i 70 89 94 125 184 201 210 439 1015 1128 1145 1415 1432 1439 2866 2923 2977", "structure_Å": "Al1 0.00 0.00 1.48; C2 1.30 2.83 2.94; H3 0.20 2.85 3.03; H4 1.64 3.86 2.74; H5 1.73 2.50 3.90; O6 1.72 1.94 1.91; Al(s) -0.07 -0.04 -1.23; Al(s) -1.41 -2.18 0.04; Al(s) 1.31 2.12 0.17; Al(s) 1.27 -2.18 0.06; Al(s) -1.41 2.04 0.07"}}, "run_times": ["a search for a fragment's poses with the learned potential PET-MAD (90 atoms): 589 s on 16 vCPUs (Intel Xeon).", "a search for a step's saddles with the learned potential PET-MAD, 2 runs (90 atoms): 1,156 to 1,555 s each on 16 vCPUs (Intel Xeon).", "rev-vdW-DF2 search for a saddle and its ends in our DFT code, with the learned potential PET-MAD choosing the steps, 4 runs (90 atoms): 342 to 4,731 s each on 16 vCPUs (AMD EPYC, Intel Xeon).", "rev-vdW-DF2 relaxation of a slab in our DFT code (84 atoms): 35 s on 16 vCPUs (AMD EPYC).", "rev-vdW-DF2 single point on a slab in our DFT code, with a search for lower electronic states, 3 runs (84 to 90 atoms): 18 to 320 s each on 16 vCPUs (AMD EPYC, Intel Xeon).", "r²SCAN+rVV10 single point on a slab in our DFT code, with a search for lower electronic states, 2 runs (84 to 90 atoms): 126 to 264 s each on 16 vCPUs (AMD EPYC, Intel Xeon).", "optB88-vdW single point on a slab in our DFT code, with a search for lower electronic states, 2 runs (84 to 90 atoms): 29 to 92 s each on 16 vCPUs (AMD EPYC, Intel Xeon).", "RPBE single point on a slab in our DFT code, with a search for lower electronic states, 2 runs (84 to 90 atoms): 28 to 65 s each on 16 vCPUs (AMD EPYC, Intel Xeon).", "searches for saddles and their ends with a learned potential, and not DFT (90 atoms): 8 s on one shared H100.", "rev-vdW-DF2 relaxation of a held top in our DFT code, with the learned potential PET-MAD choosing the steps (90 atoms): 93 s on 16 vCPUs (Intel Xeon).", "rev-vdW-DF2 force constants of an adsorbate by finite differences in our DFT code (90 atoms): 607 s on 16 vCPUs (AMD EPYC)."]}